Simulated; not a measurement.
{"formula": "RbTlCu2Br4", "space_group": "I222", "property": "Bader charges", "method": {"name": "r²SCAN+rVV10, with Bader's analysis of the density", "program": "our DFT code", "known_error": "In our tests on over 100 crystals, our DFT code's and VASP's mean charges of an element differed by 0.01 e in the median, and by about 0.3 e at most, in perchlorates, where our DFT code's match a calculation with all the electrons."}, "notes": ["A Bader charge is not an oxidation state: in a salt it's usually smaller, and in an alloy it also counts how the atoms share the space.", "Our own script averages the atoms' charges, and gives any maximum of the density on a bond between two like atoms of a non-metal or metalloid to those atoms.", "The values leave out spin–orbit coupling.", "The remaining notes are on the crystal's structure and ground state.", "r²SCAN binds monovalent Cu in halides too weakly against divalent Cu and the metal, by 0.3 to 0.5 eV for each Cu atom in our tests against measurement. So it makes the real CuCl, CuBr and CuI unstable, and halides with less Cu too stable.", "r²SCAN+rVV10 puts Cu's and Ag's filled d levels too high, so such a compound's gap is typically 1 to 2 eV too narrow, and can close.", "With spin–orbit coupling a gap in r²SCAN+rVV10 is usually too narrow, so it needn't be nearer the real one than the gap without."], "structure": {"cell": {"a": 7.773, "b": 7.942, "c": 7.817}, "sites": [["Rb", "2a", 0, 0, 0], ["Tl", "2c", 0, 0, 0.5], ["Cu", "4j", 0, 0.5, 0.1675], ["Br", "8k", 0.2019, 0.3031, 0.7768]], "relaxed_in": "r²SCAN+rVV10", "starting_structure": "a calculated one from the Alexandria database"}, "values": {"mean_charges_e": {"Rb": 0.84, "Tl": 0.69, "Cu": 0.44, "Br": -0.6}, "mean_basin_volumes_Å3": {"Rb": 26.3, "Tl": 30.9, "Cu": 18.6, "Br": 36.0}}, "ground_state": {"method": "r²SCAN+rVV10", "program": "our DFT code", "energy_above_hull_meV_per_atom": 50, "magnetic_order": "none"}, "run_times": {"this_property": ["Our DFT code, r²SCAN+rVV10 single point with Bader charges (8 atoms, 192 k-points): 25 s on 4 vCPUs (Intel Xeon)."]}}